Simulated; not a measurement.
{"formula": "AgVOF4", "space_group": "P2_1/c", "property": "surface energy and band edges", "of": {"face": "(1 0 0)", "termination": "F (out of VF), with 2 F at 1.42 Å, V (out of VF) at 1.66 Å and AgO at 2.57 Å beneath it as cut"}, "method": {"name": "r²SCAN on a slab, with HSE06 for the band edges that are marked so", "program": "dft", "known_error": "In our tests on ten faces, ionisation energies were on average 0.4 eV off in HSE06 and 0.8 in r²SCAN, and up to 1.1 and 1.7 too low (MgO), and seven faces' affinities 0.3 and 0.4 eV off on average, and up to 0.9 and 1.2; the surface energy is untested."}, "notes": ["The band edges are the crystal's own, and leave out the face's states in the gap.", "The cut isn't flat, but goes round some atoms.", "The cut breaks 11.8 Ag–F (2.40 to 2.53 Å) and 5.9 V–F (2.47 Å) bonds per nm², for the two new faces together.", "The slab is bare and stoichiometric. A learned potential (PET-OMat) chose its cut and starting positions, from which r²SCAN relaxed it, with its middle held. A reconstruction may have been missed.", "The remaining notes are on the crystal's structure and ground state.", "r²SCAN puts Cu's and Ag's filled d levels too high, so such a compound's gap is typically 1 to 2 eV too narrow, and can close."], "caution": "The crystal's structure or ground state is in some doubt; see the notes after the results.", "structure": {"cell": {"a": 5.439, "b": 4.912, "c": 13.811, "beta": 98.48}, "sites": [["Ag", "4e", 0.1739, -0.0317, 0.4159], ["V", "4e", 0.3412, -0.0018, 0.1419], ["O", "4e", 0.1693, 0.7036, 0.5712], ["F", "4e", 0.1163, 0.2126, 0.1878], ["F", "4e", 0.3894, 0.2217, 0.5599], ["F", "4e", 0.3507, 0.1094, 0.8717], ["F", "4e", 0.3809, 0.6748, 0.7592]], "relaxed_in": "r²SCAN", "starting_structure": "a calculated one from the Materials Project", "slab": {"atoms": 112, "thickness_A": 21.5, "surface_cell": {"a": 4.91, "b": 13.81, "gamma": 90.0}}}, "values": {"surface_energy_J_per_m2": 0.28, "ionisation_energy_eV": 8.14, "electron_affinity_eV": 6.33, "ionisation_energy_hse06_eV": 9.22, "electron_affinity_hse06_eV": 5.92, "gap_at_face_eV": 1.64, "filled_surface_states_above_valence_top_eV": 0.17, "tensile_surface_stress_averaged_over_directions_N_per_m": 0.4, "outer_atoms_move_out_from_slab_middle_A": {"F": -0.1}}, "ground_state": {"method": "r²SCAN", "program": "dft", "energy_above_hull_meV_per_atom": 0, "magnetic_order": "none"}, "notes_on_the_results": {"notes": ["Another cut of this face gives 0.25 J/m².", "The remaining notes are on the crystal's structure and ground state.", "The crystal's relaxation moved far from the starting structure."]}, "run_times": {"this_property": ["The learned potential PET-OMat, first guess at the structure, which DFT may not use (28 atoms): 11 s on 4 vCPUs (Intel Xeon).", "The learned potential PET-OMat, screening and relaxations of candidate slabs, 3 runs (at most 128 atoms): from 4.8 min (1 face) to 13 min (15 faces) on 16 vCPUs (AMD EPYC), summing to 23 min.", "r²SCAN relaxation in a fixed cell, 9 runs (cell with vacuum): from 18 s (28 atoms, 12 k-points, 8 steps) to 2.7 min (112 atoms, 6 k-points, 12 steps) on 16 vCPUs, summing to 13 min.", "r²SCAN single point, 6 runs (28 atoms): from 17 s (9 k-points, cell with vacuum) to 44 s (20 k-points, cell with vacuum) on 4 vCPUs (AMD EPYC), summing to 2.5 min.", "r²SCAN single point, 10 runs (cell with vacuum): from 13 s (28 atoms, 20 k-points) to 70 s (112 atoms, 10 k-points) on 16 vCPUs (AMD EPYC), summing to 6.2 min.", "r²SCAN single point with band energies, 4 runs (cell with vacuum): from 44 s (56 atoms, 20 k-points, bands at 38 k-points) to 2.1 min (112 atoms, 10 k-points, bands at 18 k-points) on 16 vCPUs (AMD EPYC), summing to 5.8 min.", "r²SCAN single point with band energies, 2 runs (28 atoms, bands at 1 k-point): 14 s (24 k-points) and 20 s (36 k-points) on 4 vCPUs (AMD EPYC).", "HSE06 single point with band energies (28 atoms, 36 k-points, bands at 2 k-points): 55 s on 16 vCPUs (AMD EPYC).", "HSE06 single point, 4 runs (cell with vacuum): from 33 s (28 atoms, 9 k-points) to 2.5 min (84 atoms, 3 k-points) on 16 vCPUs (AMD EPYC), summing to 5.8 min.", "Together these used 15 vCPU-hours.", "These runs were for 5 cuts of its faces together."]}}